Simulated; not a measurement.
{"formula": "Ti3Rh4As4", "space_group": "Pm", "property": "magnetic ground state among collinear orders", "method": {"name": "r²SCAN", "program": "dft", "known_error": "On metals with no moment on V to Ni or in an f shell in our tests, it told rightly whether a magnet has a net moment or is an antiferromagnet in 4 of 7, gave moments to 7 of 18 that have no magnetic order, and made weak magnets' moments several times too large. Its competing phases and elements may have used any of our builds. Put on one zero, their energies agreed within 0.13 meV per atom in nine of ten, but about one magnetic run in fifty ended in another state."}, "structure": {"cell": {"a": 6.22, "b": 3.876, "c": 7.331, "beta": 90.28}, "sites": [["Ti", "1a", 0, 0, 0], ["Ti", "1a", 0.4878, 0, 0.8561], ["Ti", "1b", 0.5609, 0.5, 0.4868], ["Rh", "1a", 0.3975, 0, 0.232], ["Rh", "1a", 0.8771, 0, 0.6224], ["Rh", "1b", 0.1994, 0.5, 0.7433], ["Rh", "1b", 0.6831, 0.5, 0.1136], ["As", "1a", 0.2609, 0, 0.5406], ["As", "1a", 0.7917, 0, 0.3022], ["As", "1b", 0.2708, 0.5, 0.0732], ["As", "1b", 0.7897, 0.5, 0.7979]], "relaxed_in": "r²SCAN", "starting_structure": "a calculated one from the Open Quantum Materials Database"}, "values": {"magnetic_order": "none", "kind_of_order_is_decided_in_this_method": true, "net_moment_μB_per_formula_unit": 0.0}, "ground_state": {"method": "r²SCAN", "program": "dft", "energy_above_hull_meV_per_atom": 123}, "notes_on_the_results": {"notes": ["No lower state came from starting with parallel or opposed spins. The first, coarse run had moments, which died in the relaxation."]}}